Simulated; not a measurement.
{"material": "amorphous SiO₂/largely crystalline HfO₂ with an oxide layer of 75% Ho and 25% Ce", "family": "dipole layers between amorphous silica and largely crystalline hafnia", "design": {"dopant": "Ho", "codopant": "Ce", "share": 25}, "added_cations_1e14_per_cm2": {"Ce": 1.81, "Ho": 5.44}, "method": "Learned potentials made this structure. NEP89 quenched the two films, and PET-MAD relaxed them, and then, with every mass set to 25 u, melted the middle of the stack at 5000 K, held it at 3200 K for 4.5 ps, cooled it to 1400 K in 9 ps and then to 100 K, and relaxed it. r²SCAN in our DFT code at 500 eV (PAW, Γ point, dipole correction) then relaxed it for up to 12 steps, towards 0.12 eV/Å. Atoms tagged 0 stayed where the potentials put them, and those tagged 2 moved as one body. The undoped stacks' and crystalline oxides' values were calculated beforehand in our DFT code, with the same PAW files. A threshold shift is the vacuum step of a blank, which is the same stack with a layer of HfO₂, less this stack's. The learned potential is poor for open 4f shells, so it melted Y in place of Ho, and only the DFT relaxation tells the two apart. There Ho is trivalent, with its 4f electrons held in the core, so their levels are left out of the gap.", "check_against_measurements": "This method missed its check: for six elements, differences between mean shifts were 0.32 V off, where 0.25 was allowed and predicting no change gives 0.44. That supports a large change's direction, and not its size. The other quantities are unchecked. No measured shift was compared for Ce. No measured shift was compared for Ho.", "limits": "There is no silicon channel, gate metal or fixed charge, and the layer was put at the interface by hand. The potentials have no explicit long-range electrostatics. PET-MAD's energies favour large dipoles more than r²SCAN's do, so it probably exaggerates differences between layers. The slab's free faces can set its gap. The melt's height is fixed by an assumed volume for each oxide, which the added thickness mostly repeats.", "note": "This is one small glass. Its step scatters from glass to glass by 0.6 to 1.2 V, depending on the layer, so only the mean of many is a prediction. A state's shares are as our DFT code divides it among the atoms, and another division would give other shares.", "caution": "Some of these results are doubtful; see the notes after them.", "zero_of_the_shifts": "The blank only adds HfO₂ to HfO₂, which should shift nothing, yet its vacuum step lies 0.26 ± 0.05 V from that of the stack with no layer, for an unknown cause. So the zero of these shifts is unsure by about that much, and those from the blank were mostly more negative than the measured ones.", "threshold_shift_of_all_cells_V": {"mean": -0.411, "standard_error": 0.067, "cells": 126, "mean_from_the_stack_with_no_layer": -0.133}, "r2SCAN": {"vacuum_step_hafnia_less_silica_eV": -1.558, "slab_gap_eV": 1.405, "highest_filled_state_shares": {"O": 0.93, "Si": 0.0, "Hf": 0.01, "Ce": 0.0, "Ho": 0.05}, "lowest_empty_state_shares": {"O": 0.03, "Si": 0.0, "Hf": 0.0, "Ce": 0.97, "Ho": 0.0}, "threshold_shift_V": -0.001, "largest_force_left_eV_per_angstrom": 0.111, "dopants": {"Ce": {"effective_coordination_number": 4.85, "oxygen_bond_angstrom": 2.245, "share_of_its_oxygens_on_Si": 0.38, "share_of_its_oxygens_on_Hf": 0.46}, "Ho": {"effective_coordination_number": 5.16, "oxygen_bond_angstrom": 2.239, "share_of_its_oxygens_on_Si": 0.35, "share_of_its_oxygens_on_Hf": 0.57}}, "Si_O_Si_bridges": 42, "oxygens_on_one_Si": 12, "O_O_bonds": 0}, "structure_from_the_learned_potentials": {"cell_angstrom": [10.5, 10.5, 29.0], "elements": "O O Si O O O O Si Si O O Si O O O Si O O Si Si Si O O Si O O O Si O O Si Si O O O O O Si Si O O O Si Si O O Si O O Si O O O O O O O O O Si O Si Si O O O O Si Si O O Si O Hf O Hf O Hf Hf O O Hf Hf O O O O Hf O O O O O O O Hf O Hf O Hf O Hf O O Hf O O Hf O O O Hf O Hf O O O O O Hf O O O Hf O O O O Hf Hf O Hf Hf Hf O O O Hf O O O O O Hf Ce O Ho Ce O O O O Ho Ho O O O O Ho O O Ho O Ho O", "tags": "011101000101001110010010000011001100010010101110111010100001101011110111112211121121222211222112111112122111222222221111121112121221121222211222111111111111111111111", "positions_angstrom": [[2.293, 9.936, 7.042], [7.738, 0.519, 9.88], [5.217, 7.534, 11.901], [5.277, 9.087, 12.381], [10.026, 10.475, 7.247], [9.616, 5.673, 11.762], [7.614, 9.796, 5.938], [3.198, 8.731, 6.448], [0.568, 2.601, 8.515], [5.626, 2.751, 11.614], [9.346, 1.275, 5.15], [4.395, 1.863, 11.052], [1.461, 1.271, 8.523], [9.196, 4.045, 5.282], [3.675, 4.709, 13.451], [6.744, 6.163, 9.615], [4.296, 9.12, 15.004], [6.15, 9.936, 8.094], [1.002, 10.329, 7.941], [6.995, 3.598, 11.558], [3.392, 6.002, 7.324], [3.493, 7.612, 7.6], [6.115, 6.81, 13.028], [0.441, 7.893, 5.647], [5.853, 1.203, 6.132], [0.282, 7.858, 7.289], [1.754, 5.787, 7.39], [6.083, 5.442, 6.589], [8.219, 6.818, 9.805], [5.052, 0.51, 10.369], [0.398, 6.431, 8.099], [9.341, 2.633, 6.071], [6.824, 4.7, 10.353], [3.667, 2.689, 9.878], [2.081, 8.043, 5.375], [0.166, 2.857, 6.973], [4.703, 9.292, 5.966], [2.984, 4.087, 9.539], [6.062, 10.117, 6.477], [10.09, 9.16, 5.066], [0.788, 1.049, 15.499], [6.029, 2.026, 8.593], [1.286, 0.611, 16.934], [9.2, 10.286, 5.842], [0.818, 9.494, 9.349], [1.437, 3.808, 9.127], [0.379, 9.604, 10.934], [9.614, 5.577, 7.503], [9.995, 0.477, 11.16], [2.926, 5.666, 12.352], [9.712, 2.372, 9.361], [6.267, 6.156, 8.032], [9.895, 4.57, 20.233], [4.55, 5.86, 6.122], [3.396, 1.498, 12.251], [10.116, 6.56, 5.135], [7.469, 5.895, 5.816], [5.995, 3.833, 6.593], [8.076, 2.392, 7.05], [6.243, 0.562, 9.269], [5.672, 7.117, 10.403], [9.087, 5.544, 5.927], [8.939, 1.462, 10.451], [3.85, 4.76, 8.293], [9.851, 8.342, 11.238], [1.438, 5.992, 12.906], [2.942, 5.009, 10.868], [9.597, 6.862, 10.667], [6.465, 2.39, 7.075], [7.205, 4.168, 13.056], [0.358, 6.535, 9.671], [10.475, 5.305, 13.109], [4.758, 9.818, 18.347], [1.163, 5.975, 19.816], [4.668, 0.475, 21.925], [8.16, 1.736, 23.503], [9.797, 3.92, 16.364], [1.076, 0.758, 19.849], [4.534, 0.148, 16.348], [6.406, 2.888, 23.932], [2.934, 1.874, 19.89], [8.117, 5.882, 19.878], [9.906, 4.322, 22.401], [10.008, 9.826, 20.26], [4.667, 5.724, 21.919], [9.913, 0.446, 23.878], [1.156, 0.48, 21.92], [4.662, 6.984, 23.501], [1.325, 1.936, 17.96], [2.765, 3.515, 16.211], [9.915, 8.137, 23.93], [8.163, 8.452, 22.117], [4.665, 8.451, 22.112], [6.361, 9.848, 20.313], [0.228, 3.717, 13.427], [4.661, 1.737, 23.504], [8.258, 4.662, 18.265], [6.396, 8.505, 18.765], [8.002, 7.238, 18.284], [8.198, 0.803, 19.774], [4.608, 4.558, 18.199], [1.157, 1.737, 23.502], [8.31, 1.105, 14.613], [1.157, 3.204, 22.111], [1.159, 6.988, 23.497], [6.474, 10.049, 16.203], [1.589, 9.567, 11.967], [3.031, 8.466, 18.643], [6.416, 0.446, 23.875], [4.66, 3.198, 22.109], [2.909, 5.695, 23.863], [9.913, 9.574, 22.404], [8.156, 5.73, 21.92], [2.908, 4.318, 22.398], [8.157, 3.203, 22.113], [1.151, 5.728, 21.917], [6.753, 6.807, 15.561], [2.592, 10.144, 17.114], [8.416, 1.896, 17.907], [9.806, 8.47, 18.486], [6.44, 1.835, 19.745], [2.91, 8.134, 23.929], [2.77, 9.809, 20.141], [4.703, 0.817, 19.755], [1.211, 4.56, 18.361], [6.41, 5.695, 23.876], [6.992, 4.032, 15.838], [6.41, 8.136, 23.934], [2.963, 3.373, 18.366], [6.416, 9.57, 22.406], [8.168, 0.479, 21.922], [4.694, 5.844, 19.794], [9.919, 3.426, 18.301], [6.408, 4.321, 22.403], [9.964, 1.928, 19.924], [9.908, 2.888, 23.93], [2.91, 0.445, 23.871], [8.162, 6.984, 23.505], [2.909, 2.886, 23.928], [6.414, 4.594, 20.22], [0.218, 10.32, 17.909], [1.162, 8.454, 22.107], [9.906, 5.696, 23.873], [2.913, 9.57, 22.404], [2.303, 2.818, 14.439], [3.652, 7.117, 12.177], [3.328, 9.969, 13.087], [8.625, 6.068, 16.251], [9.55, 5.85, 14.33], [8.087, 9.772, 18.465], [4.699, 7.345, 18.266], [4.562, 1.855, 17.803], [8.688, 0.113, 16.361], [8.722, 3.116, 14.495], [9.411, 8.322, 16.479], [9.89, 7.051, 19.962], [1.224, 7.618, 18.294], [2.945, 7.049, 20.082], [6.294, 8.634, 14.453], [8.258, 2.57, 11.429], [6.379, 7.122, 20.19], [5.767, 5.111, 14.382], [3.683, 1.195, 14.869], [6.458, 3.31, 17.959], [2.964, 4.545, 20.224]]}, "structure_after_r2SCAN": {"cell_angstrom": [10.5, 10.5, 29.0], "elements": "O O Si O O O O Si Si O O Si O O O Si O O Si Si Si O O Si O O O Si O O Si Si O O O O O Si Si O O O Si Si O O Si O O Si O O O O O O O O O Si O Si Si O O O O Si Si O O Si O Hf O Hf O Hf Hf O O Hf Hf O O O O Hf O O O O O O O Hf O Hf O Hf O Hf O O Hf O O Hf O O O Hf O Hf O O O O O Hf O O O Hf O O O O Hf Hf O Hf Hf Hf O O O Hf O O O O O Hf Ce O Ho Ce O O O O Ho Ho O O O O Ho O O Ho O Ho O", "tags": "011101000101001110010010000011001100010010101110111010100001101011110111112211121121222211222112111112122111222222221111121112121221121222211222111111111111111111111", "positions_angstrom": [[2.293, 9.936, 7.042], [7.73, 0.522, 9.897], [5.198, 7.52, 11.819], [5.334, 9.072, 12.273], [10.026, 10.475, 7.247], [9.59, 5.653, 11.654], [7.614, 9.796, 5.938], [3.198, 8.731, 6.448], [0.568, 2.601, 8.515], [5.605, 2.765, 11.544], [9.346, 1.275, 5.15], [4.383, 1.872, 10.982], [1.461, 1.271, 8.523], [9.196, 4.045, 5.282], [3.674, 4.733, 13.372], [6.758, 6.171, 9.589], [4.387, 9.052, 14.858], [6.15, 9.936, 8.094], [1.002, 10.329, 7.941], [6.98, 3.608, 11.502], [3.392, 6.002, 7.324], [3.493, 7.612, 7.6], [6.068, 6.756, 12.936], [0.441, 7.893, 5.647], [5.853, 1.203, 6.132], [0.282, 7.858, 7.289], [1.754, 5.787, 7.39], [6.083, 5.442, 6.589], [8.202, 6.891, 9.783], [5.032, 0.501, 10.345], [0.398, 6.431, 8.099], [9.341, 2.633, 6.071], [6.863, 4.696, 10.29], [3.641, 2.676, 9.812], [2.081, 8.043, 5.375], [0.166, 2.857, 6.973], [4.703, 9.292, 5.966], [2.971, 4.085, 9.508], [6.062, 10.117, 6.477], [10.09, 9.16, 5.066], [0.985, 0.991, 15.188], [6.029, 2.026, 8.593], [1.398, 0.556, 16.651], [9.2, 10.286, 5.842], [0.808, 9.501, 9.351], [1.416, 3.82, 9.13], [0.387, 9.616, 10.935], [9.614, 5.577, 7.503], [9.996, 0.484, 11.175], [2.933, 5.698, 12.284], [9.71, 2.363, 9.361], [6.267, 6.156, 8.032], [10.025, 4.488, 19.954], [4.55, 5.86, 6.122], [3.36, 1.515, 12.167], [10.116, 6.56, 5.135], [7.469, 5.895, 5.816], [5.995, 3.833, 6.593], [8.076, 2.392, 7.05], [6.244, 0.56, 9.265], [5.634, 7.088, 10.332], [9.087, 5.544, 5.927], [8.939, 1.462, 10.456], [3.85, 4.76, 8.293], [9.856, 8.354, 11.257], [1.432, 6.017, 12.793], [2.968, 5.022, 10.818], [9.588, 6.898, 10.626], [6.465, 2.39, 7.075], [7.158, 4.2, 12.99], [0.368, 6.58, 9.662], [10.504, 5.27, 12.948], [4.872, 9.74, 18.09], [1.281, 5.904, 19.527], [4.786, 0.386, 21.634], [8.278, 1.648, 23.213], [9.891, 3.787, 16.095], [1.203, 0.68, 19.565], [4.662, 0.12, 16.14], [6.524, 2.799, 23.642], [3.044, 1.794, 19.599], [8.243, 5.813, 19.607], [10.024, 4.233, 22.111], [10.138, 9.74, 19.957], [4.785, 5.636, 21.629], [10.031, 0.357, 23.587], [1.274, 0.391, 21.63], [4.78, 6.895, 23.21], [1.427, 1.878, 17.669], [2.922, 3.444, 15.951], [10.034, 8.048, 23.64], [8.281, 8.364, 21.827], [4.783, 8.362, 21.822], [6.473, 9.761, 20.034], [0.263, 3.685, 13.216], [4.779, 1.648, 23.213], [8.401, 4.596, 18.007], [6.507, 8.43, 18.494], [8.125, 7.18, 18.043], [8.313, 0.726, 19.504], [4.728, 4.492, 17.914], [1.276, 1.648, 23.212], [8.396, 1.109, 14.412], [1.275, 3.115, 21.82], [1.277, 6.899, 23.207], [6.598, 10.0, 15.98], [1.618, 9.582, 11.944], [3.144, 8.388, 18.354], [6.534, 0.357, 23.585], [4.778, 3.11, 21.818], [3.027, 5.606, 23.572], [10.031, 9.485, 22.114], [8.274, 5.641, 21.63], [3.026, 4.229, 22.108], [8.275, 3.114, 21.822], [1.269, 5.639, 21.627], [6.771, 6.785, 15.422], [2.702, 10.109, 16.891], [8.508, 1.822, 17.66], [9.921, 8.407, 18.202], [6.556, 1.754, 19.504], [3.028, 8.046, 23.638], [2.881, 9.723, 19.861], [4.819, 0.738, 19.496], [1.326, 4.496, 18.068], [6.529, 5.606, 23.586], [7.079, 4.035, 15.686], [6.528, 8.047, 23.644], [3.084, 3.308, 18.08], [6.534, 9.481, 22.116], [8.286, 0.39, 21.632], [4.804, 5.776, 19.505], [10.047, 3.337, 18.026], [6.527, 4.232, 22.113], [10.094, 1.84, 19.65], [10.026, 2.8, 23.64], [3.028, 0.356, 23.581], [8.28, 6.896, 23.214], [3.027, 2.797, 23.638], [6.533, 4.504, 19.911], [0.282, 10.272, 17.565], [1.28, 8.365, 21.816], [10.024, 5.607, 23.582], [3.031, 9.481, 22.113], [2.337, 2.732, 14.198], [3.624, 7.167, 12.114], [3.406, 9.952, 12.984], [8.652, 6.007, 16.055], [9.594, 5.804, 14.177], [8.191, 9.704, 18.202], [4.814, 7.268, 17.981], [4.708, 1.796, 17.554], [8.76, 0.065, 16.122], [8.731, 3.11, 14.283], [9.453, 8.262, 16.201], [10.013, 6.974, 19.674], [1.332, 7.562, 18.002], [3.059, 6.977, 19.792], [6.37, 8.584, 14.278], [8.253, 2.579, 11.432], [6.487, 7.038, 19.911], [5.742, 5.104, 14.335], [3.79, 1.132, 14.662], [6.587, 3.262, 17.789], [3.078, 4.471, 19.933]]}, "notes_on_the_results": {"known_limit": "Where our DFT code holds a lanthanide's 4f shell in the core, it uses pslibrary's PAW files with an added f projector. That projector was set by agreement with VASP, so a repeat in VASP isn't wholly independent. "}, "run_times": ["melt and quench of 2 cells with the learned potential PET-MAD, 64 runs (165 atoms): 2,097 to 5,542 s each on 4 vCPUs (AMD EPYC, Intel Xeon).", "r²SCAN relaxation in our DFT code, 128 runs (165 atoms): 341 to 6,477 s each on 16 vCPUs (AMD EPYC, Intel Xeon).", "HSE06 single point in our DFT code, 4 runs (165 atoms): 601 to 777 s each on 16 vCPUs (AMD EPYC)."]}